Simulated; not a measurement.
{"formula": "C10H16ClNO4", "space_group": "P2_1/m", "property": "relaxed structure and formation energy", "method": {"name": "r²SCAN+rVV10", "program": "dft", "known_error": "On molecular and organic crystals with hydrogen in our tests, none with a Hubbard U, it put 14 formation energies 0.1 eV per atom below their measured enthalpies, and made volumes 5% too small, on average. Its competing phases and elements may have used any of our builds. Put on one zero, their energies agreed within 0.13 meV per atom in nine of ten, but about one magnetic run in fifty ended in another state."}, "notes": ["The hull is built from a list of measured and predicted phases of these elements, in the same method. Most of those were relaxed by a learned potential and then loosely by DFT, which in a few left the potential's cell as it was.", "The formation energy leaves out zero-point energy, which matters with so much hydrogen, and in our tests those of compounds rich in N–H bonds lay 0.06 to 0.19 eV per atom below their measured enthalpies.", "The cohesive energy is relative to free atoms, and not to free molecules.", "An organic compound can lie far above the hull and still keep, since its bonds change only over high barriers.", "The groups are judged by their atoms' distances, and leave out bonds to metals.", "A label such as C1 counts that element's sites, in the structure's order.", "The formation energy is relative to graphite, H₂ molecules, O₂ molecules, N₂ molecules and Cl₂ molecules.", "Our list of phases has no other structure of this formula, so none was compared.", "In a crystal of molecules, the gap in r²SCAN+rVV10 was typically 35 to 45% narrower than by G₀W₀ in our tests."], "values": {"formation_energy_eV_per_atom": -0.167, "energy_above_hull_meV_per_atom": 406, "cohesive_energy_eV_per_atom": 4.29, "band_gap_eV": 4.39, "gap_is_direct": false, "least_direct_gap_eV": 4.51, "density_g_per_cm3": 1.48, "volume_Å3_per_atom": 8.78, "magnetic_order": "none", "covalent_groups_of_non_metals_per_formula_unit": {"C10H16N": 1, "ClO4": 1}, "dimensions_of_bonding": 0, "is_polar": false, "nearest_neighbours_Å": {"H–N": 1.03, "C–H": 1.08, "C–C": 1.39, "O–Cl": 1.44}, "neighbours": {"C1, C3 and C4": "2 H at 1.09 to 1.10 Å (106 to 107° apart) and 2 C at 1.50 to 1.53 Å (C–C–C 111 to 114°)", "C2": "3 H at 1.09 Å and 1 C at 1.52 Å", "C5": "3 C (2 at 1.40 and 1 at 1.50 Å)", "C6": "2 C at 1.39 Å and 1 N at 1.47 Å", "C7 and C8": "1 H at 1.08 Å and 2 C at 1.39 to 1.40 Å (C–C–C 119 to 121°)", "H1": "1 N at 1.03 Å, facing 2 O at 2.12 Å (N–H···O 140°)", "H2, H3, H4, H6, H7, H8 and H9": "1 C at 1.08 to 1.10 Å", "H5": "1 N at 1.03 Å, facing 1 O at 2.00 Å (N–H···O 141°)", "O1, O2 and O3": "1 Cl at 1.44 to 1.46 Å", "N": "3 H at 1.03 Å and 1 C at 1.47 Å", "Cl": "4 O (2 at 1.44 and 2 at 1.46 Å)"}, "lowest_mixture_of_other_formulas": [{"formula": "H2O", "space_group": "R-3", "share_of_atoms": 0.375, "formation_energy_eV_per_atom": -1.067, "structure_is_from": "the Materials Project"}, {"formula": "C", "share_of_atoms": 0.281}, {"formula": "NH4Cl", "space_group": "P-43m", "share_of_atoms": 0.188, "formation_energy_eV_per_atom": -0.706, "structure_is_from": "the Materials Project"}, {"formula": "CH4", "space_group": "I-43m", "share_of_atoms": 0.156, "formation_energy_eV_per_atom": -0.258, "structure_is_from": "the Materials Project"}], "energy_above_that_mixture_meV_per_atom": 406}, "structure": {"cell": {"a": 4.697, "b": 7.767, "c": 15.53, "beta": 97.54}, "sites": [["C", "2e", 0.0254, 0.25, 0.4696], ["C", "2e", 0.1612, 0.25, 0.3858], ["C", "2e", 0.1273, 0.25, 0.6357], ["C", "2e", 0.2517, 0.25, 0.5493], ["C", "2e", 0.3637, 0.25, 0.7107], ["C", "2e", 0.833, 0.25, 0.8396], ["C", "4f", 0.2818, 0.594, 0.1912], ["C", "4f", 0.5172, 0.5956, 0.2556], ["H", "2e", 0.0095, 0.25, 0.9689], ["H", "2e", 1.0021, 0.25, 0.3279], ["H", "4f", -0.0094, 0.1366, 0.6389], ["H", "4f", 0.1143, 0.6373, 0.5283], ["H", "4f", 0.2011, 0.1408, 0.9071], ["H", "4f", 0.1907, 0.0264, 0.1655], ["H", "4f", 0.2974, 0.1366, 0.3825], ["H", "4f", 0.392, 0.1374, 0.5471], ["H", "4f", 0.3901, 0.5259, 0.7204], ["O", "2e", 0.3577, 0.25, 0.0815], ["O", "2e", 0.7885, 0.25, 0.1792], ["O", "4f", 0.2363, 0.5987, 0.9544], ["N", "2e", 0.0779, 0.25, 0.9086], ["Cl", "2e", 0.6666, 0.25, 0.0892]], "relaxed_in": "r²SCAN+rVV10", "before_relaxation": {"source": "a measured one from the Crystallography Open Database", "space_group": "P2_1/m", "cell": {"a": 4.882, "b": 7.957, "c": 15.452, "beta": 97.35}, "sites": [["C", "2e", 0.043, 0.25, 0.4754], ["C", "2e", 0.151, 0.25, 0.3898], ["C", "2e", 0.1577, 0.25, 0.6403], ["C", "2e", 0.2653, 0.25, 0.5523], ["C", "2e", 0.3891, 0.25, 0.714], ["C", "2e", 0.837, 0.25, 0.8416], ["C", "4f", 0.2732, 0.5998, 0.1887], ["C", "4f", 0.4947, 0.6013, 0.2524], ["H", "2e", 0.0715, 0.25, 0.9653], ["H", "2e", 0.9993, 0.25, 0.3438], ["H", "4f", 0.053, 0.152, 0.644], ["H", "4f", 0.091, 0.656, 0.521], ["H", "4f", 0.1566, 0.1543, 0.9106], ["H", "4f", 0.1988, 0.0013, 0.1664], ["H", "4f", 0.262, 0.1515, 0.3851], ["H", "4f", 0.349, 0.155, 0.548], ["H", "4f", 0.4305, 0.5003, 0.7263], ["O", "2e", 0.3918, 0.25, 0.0797], ["O", "2e", 0.7917, 0.25, 0.1775], ["O", "4f", 0.2208, 0.6039, 0.953], ["N", "2e", 0.0745, 0.25, 0.9098], ["Cl", "2e", 0.684, 0.25, 0.0892]]}}, "measured": ["Measured at 298 K: a = 4.882 Å, b = 7.957 Å, c = 15.452 Å and β = 97.35° (Cai and Lu, Acta Crystallographica E, 2011; COD 2230934). The relaxed volume is 5.7% smaller. In the measured cell, the relaxed fractional coordinates put every atom but H within 0.18 Å of its measured place, and every H within 0.33 Å. A measured place of H is often rough, above all where it was found with X-rays, which hardly see H and put it too near the atom that it is bonded to."], "notes_on_the_results": {"notes": ["DFT reaches this structure both by itself and after a learned potential has taken the relaxation's first steps. No distortion of lower symmetry was looked for, except any that an order of spins or orbitals brings, so the crystal may be unstable against one.", "Its volume ends 6% smaller than in the measured structure from which it began. The calculation leaves out thermal and zero-point expansion.", "The strongest bonds, judged by their lengths, form separate C₁₀H₁₆N and ClO₄ groups, and the shortest contact between those is H–O at 2.00 Å. Between atoms other than H it is O–N at 2.83 Å.", "No moments survive from a start with parallel spins.", "The band gap is indirect, from the zone-boundary point k = (0.5, 0.5, 0) to the zone-boundary point k = (0, 0.5, 0.5). The least direct gap lies at the zone-boundary point k = (0.5, 0, −0.5). Here k is in the reciprocal axes of the conventional cell."]}, "run_times": {"relaxation_and_ground_state": ["The learned potential PET-MAD, first guess at the structure, which DFT may not use (64 atoms): 30 s on 4 vCPUs (AMD EPYC).", "r²SCAN+rVV10 single point, 2 runs (64 atoms, 16 k-points, spin-polarised): 10 to 11 s each on 16 vCPUs (AMD EPYC).", "r²SCAN+rVV10 relaxation, 3 runs (64 atoms): from 16 s (12 k-points, 11 steps) to 29 s (16 k-points, 13 steps) on 16 vCPUs, summing to 65 s.", "r²SCAN+rVV10 single point with band energies, 2 runs (64 atoms, 16 k-points): 14 s (bands at 45 k-points) and 26 s (bands at 54 k-points) on 16 vCPUs (AMD EPYC).", "Together these used 36 vCPU-minutes."]}}